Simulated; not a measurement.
{"formula": "KAcO2", "space_group": "R-3m", "property": "orbital make-up of the electronic states", "method": {"name": "r²SCAN, with Löwdin's projections of the states", "program": "our DFT code", "known_error": "In our tests on 61 crystals, our DFT code and VASP agreed within 0.05 eV on a centre and 1 point on a share nine times in ten, but another choice of orbitals often changes a share by 10 to 60% of itself, and typically moves a centre by 0.1 eV, or by 0.3 for an early metal's d and 0.7 for a metal's p."}, "notes": ["Our DFT code projects the states on free atoms' orbitals, made orthogonal by Löwdin's method, and our own script averages over energy, so counts and shares are approximate.", "A shell's centre is the mean energy of the middle 80% of its filled states, over all its element's atoms, and its marks are the means around their 10% and 90% points. Its count includes its share of the bonds, so a formally empty shell has one too.", "What a shell has below the lowest energy that is counted, as in the 2s bands of N, O and F, is left out, so its count can be short.", "Energies are from the valence-band top, and states are counted down to −12 eV, or −17 for K 3p. A shell may have gaps between its marks, so its centre is a mean and needn't be a level. Weight in a distant band can pull a mark far out, and the centre too.", "The shares of the highest filled and the lowest empty state are means over any states that are degenerate with them. Those within 0.3 eV can differ, since a flatter band nearby can outweigh that state.", "The d shell of Ac is wide enough to take in part of the neighbours' states, so its weight in the filled states can be too high.", "The f shell of Ac is empty in the free atom, so its count is mixed in from other states, and its weight in the filled states depends much on the projection.", "The values leave out spin–orbit coupling.", "The remaining notes are on the crystal's structure and ground state.", "The gap in r²SCAN is typically 20 to 30% too narrow, by our tests.", "With spin–orbit coupling a gap in r²SCAN is usually too narrow, so it needn't be nearer the real one than the gap without."], "caution": "Some of these results are doubtful; see the notes after them.", "values": {"filled_shells": {"K 3p": {"electrons_per_atom": 5.9, "centre_eV": -12.74, "lower_mark_eV": -12.9, "upper_mark_eV": -12.5}, "Ac 6d": {"electrons_per_atom": 1.1, "centre_eV": -1.41, "lower_mark_eV": -2.2, "upper_mark_eV": -0.5}, "Ac 5f": {"electrons_per_atom": 0.4, "centre_eV": -0.91, "lower_mark_eV": -4.3, "upper_mark_eV": -0.3}, "O 2p": {"electrons_per_atom": 4.9, "centre_eV": -0.99, "lower_mark_eV": -1.8, "upper_mark_eV": -0.2}}, "shares_within_0.3_eV_of_the_valence_band_top_percent": {"O 2p": 86, "Ac 5f": 3, "Ac 6d": 2, "the rest": 9}, "shares_within_0.3_eV_of_the_conduction_band_bottom_percent": {"O 2p": 6, "Ac 6d": 3, "the rest": 90}, "shares_of_the_highest_filled_state_percent": {"O 2p": 88, "Ac 5f": 2, "the rest": 11}, "shares_of_the_lowest_empty_state_percent": {"O 2p": 4, "Ac 6d": 3, "the rest": 94}}, "structure": {"cell": {"a": 3.855, "c": 18.797}, "sites": [["K", "3a", 0, 0, 0], ["Ac", "3b", 0, 0, 0.5], ["O", "6c", 0, 0, 0.2325]], "relaxed_in": "r²SCAN", "starting_structure": "a calculated one from the Alexandria database"}, "ground_state": {"method": "r²SCAN", "program": "our DFT code", "energy_above_hull_meV_per_atom": 0, "magnetic_order": "none"}, "notes_on_the_results": {"notes": ["The highest energy at which K 3p holds most of the states is −12.57 eV, with no empty range between that and the next filled states.", "The rest of the states lies in shells that aren't named, such as most elements' outer s, or in no orbital, as between the atoms. At the conduction-band bottom it is so large that the named shells are a poor description. Most metals' empty p shells aren't projected on, so their neighbours' counts and shares take in part of that weight."]}, "run_times": {"this_property": ["Our DFT code, r²SCAN single point with density of states (4 atoms, 8×8×8 k-mesh, 17×17×17 k-mesh for the density of states): 50 s on 4 vCPUs (Intel Xeon)."]}}